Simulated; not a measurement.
{"material": "amorphous Hf₀.₉Al₀.₁O₁.₉₅ on GaN", "family": "amorphous insulators on GaN and silicon carbide", "design": {"channel": "GaN", "host": "Hf", "guest": "Al", "share": 0.1, "nitrogen": 0}, "what": "one periodic stack of amorphous Hf₀.₉Al₀.₁O₁.₉₅ and GaN(0001), with two interfaces", "formula": "Al4Ga120Hf33H18N120O81", "method": "Quenched from the melt with the learned potential PET-MAD, and partly relaxed in r²SCAN with the channel's inner planes held. The barriers use this stack's line-up, HSE06 edges for the channel, and dielectric-dependent PBE0 edges for the vibrating glass. The channel is two mirrored halves, whose backs are capped with hydrogen and face each other across a gap.", "check_against_measurements": {"summary": "Barriers for holes were compared with 18 photoemission values from three groups, mostly of simple oxides on GaN. A change of insulator within one group's values was 0.63 eV off, against 1.03 eV for predicting no change, but among the metal oxides alone it was hardly better than predicting no change. Barriers for electrons failed the same check (1.6 eV off, no better than no change), and oxynitrides, the interface's own dipole and the other properties are unchecked.", "properties": {"barrier for holes": {"bar": "missed, with an error in a change of 0.63 eV, where 0.5 was allowed and predicting no change gives 1.03", "least_change_taken_as_resolved": "0.65 eV"}}, "failed": {"barrier for electrons": "an error in a change of 1.63 eV, against a bar of 0.50 and 1.60 for predicting no change"}}, "known_limit": "Against 12 measured cases on GaN and SiC, ten of this method's conduction edges were within about 0.8 eV, as often high as low. MgO's was about 3 eV too low, and that of an oxide of Al and Ti 1.5 eV too high. So a change in the barrier for electrons between insulators was no better than predicting none.", "caveats": ["By our own rule, a cell is partly crystallised if its cations' strongest Bragg peak is over half a perfect crystal's. Glassy ones have 0.15 to 0.4 of it, and some lie between.", "The hybrid's gaps of these glasses can miss those of real films by about 2 eV either way. Silica's is 9.9 eV against a measured 8.9 (Afanas'ev and Stesmans, 2000), and MgO's barriers on GaN are 2.3 eV for holes and 0.1 for electrons, against a measured 1.2 and 2.8 (Supardan and colleagues, 2019)."], "against_photoemission": "This very pair wasn't compared. In the check's HfO₂ on GaN, the barrier for holes is 0.31 eV above the median of 2 series of measurements (whose values span 1.3 eV). This design may miss by another amount.", "quench_ps": 13.8, "partly_crystallised": false, "strongest_bragg_peak_of_the_cations": 0.457, "barriers_ev": {"electrons": 1.804, "holes": 1.11}, "r2scan_gap_at_one_k_point_ev": 2.402, "largest_force_left_ev_angstrom": 0.076, "structure_from_learned_potential": {"lattice_angstrom": [[9.567, 5.524, 0.0], [-9.567, 5.524, 0.0], [0.0, 0.0, 45.358]], "sites_fractional": [["Ga", 0.9964, 0.4966, 0.6189], ["Ga", 0.167, 0.8331, 0.6109], ["Ga", 0.0082, 0.002, 0.6173], ["Ga", 0.168, 0.3415, 0.6206], ["Ga", 0.3409, 0.6715, 0.6199], ["Ga", 0.3363, 0.1694, 0.6195], ["Ga", 0.4976, 0.5002, 0.622], ["Ga", 0.6687, 0.8362, 0.6171], ["Ga", 0.5013, 0.9992, 0.6161], ["Ga", 0.6667, 0.3311, 0.6185], ["Ga", 0.8298, 0.6648, 0.6181], ["Ga", 0.8386, 0.1687, 0.6197], ["N", 0.1685, 0.6656, 0.6058], ["N", 0.3335, 0.0018, 0.6035], ["N", 0.1714, 0.1736, 0.6057], ["N", 0.3336, 0.5028, 0.6049], ["N", 0.5026, 0.8346, 0.603], ["N", 0.501, 0.335, 0.6054], ["N", 0.6626, 0.6654, 0.6047], ["N", 0.8398, 0.0018, 0.6045], ["N", 0.6705, 0.1662, 0.6043], ["N", 0.8311, 0.4998, 0.6042], ["N", 0.9994, 0.8311, 0.603], ["N", 0.0018, 0.3349, 0.604], ["Ga", 0.1671, 0.6642, 0.5611], ["Ga", 0.3348, 0.0021, 0.5602], ["Ga", 0.1679, 0.1688, 0.562], ["Ga", 0.3336, 0.4999, 0.5622], ["Ga", 0.5001, 0.8327, 0.5607], ["Ga", 0.5005, 0.3346, 0.5621], ["Ga", 0.6649, 0.6656, 0.5617], ["Ga", 0.8339, 0.0007, 0.5614], ["Ga", 0.6684, 0.1674, 0.5614], ["Ga", 0.8328, 0.4998, 0.5614], ["Ga", 0.9981, 0.8328, 0.56], ["Ga", 0.0006, 0.333, 0.5616], ["N", 0.0, 0.5, 0.5472], ["N", 0.1667, 0.8333, 0.5472], ["N", 0.0, 0.0, 0.5472], ["N", 0.1667, 0.3333, 0.5472], ["N", 0.3333, 0.6667, 0.5472], ["N", 0.3333, 0.1667, 0.5472], ["N", 0.5, 0.5, 0.5472], ["N", 0.6667, 0.8333, 0.5472], ["N", 0.5, 0.0, 0.5472], ["N", 0.6667, 0.3333, 0.5472], ["N", 0.8333, 0.6667, 0.5472], ["N", 0.8333, 0.1667, 0.5472], ["Ga", 0.0, 0.5, 0.5041], ["Ga", 0.1667, 0.8333, 0.5041], ["Ga", 0.0, 0.0, 0.5041], ["Ga", 0.1667, 0.3333, 0.5041], ["Ga", 0.3333, 0.6667, 0.5041], ["Ga", 0.3333, 0.1667, 0.5041], ["Ga", 0.5, 0.5, 0.5041], ["Ga", 0.6667, 0.8333, 0.5041], ["Ga", 0.5, 0.0, 0.5041], ["Ga", 0.6667, 0.3333, 0.5041], ["Ga", 0.8333, 0.6667, 0.5041], ["Ga", 0.8333, 0.1667, 0.5041], ["N", 0.1667, 0.6667, 0.49], ["N", 0.3333, 1.0, 0.49], ["N", 0.1667, 0.1667, 0.49], ["N", 0.3333, 0.5, 0.49], ["N", 0.5, 0.8333, 0.49], ["N", 0.5, 0.3333, 0.49], ["N", 0.6667, 0.6667, 0.49], ["N", 0.8333, 1.0, 0.49], ["N", 0.6667, 0.1667, 0.49], ["N", 0.8333, 0.5, 0.49], ["N", 0.0, 0.8333, 0.49], ["N", 1.0, 0.3333, 0.49], ["Ga", 0.1667, 0.6667, 0.4468], ["Ga", 0.3333, 1.0, 0.4468], ["Ga", 0.1667, 0.1667, 0.4468], ["Ga", 0.3333, 0.5, 0.4468], ["Ga", 0.5, 0.8333, 0.4468], ["Ga", 0.5, 0.3333, 0.4468], ["Ga", 0.6667, 0.6667, 0.4468], ["Ga", 0.8333, 1.0, 0.4468], ["Ga", 0.6667, 0.1667, 0.4468], ["Ga", 0.8333, 0.5, 0.4468], ["Ga", 0.0, 0.8333, 0.4468], ["Ga", 1.0, 0.3333, 0.4468], ["N", 0.0, 0.5, 0.4327], ["N", 0.1667, 0.8333, 0.4327], ["N", 0.0, 0.0, 0.4327], ["N", 0.1667, 0.3333, 0.4327], ["N", 0.3333, 0.6667, 0.4327], ["N", 0.3333, 0.1667, 0.4327], ["N", 0.5, 0.5, 0.4327], ["N", 0.6667, 0.8333, 0.4327], ["N", 0.5, 0.0, 0.4327], ["N", 0.6667, 0.3333, 0.4327], ["N", 0.8333, 0.6667, 0.4327], ["N", 0.8333, 0.1667, 0.4327], ["Ga", 0.0, 0.5, 0.3895], ["Ga", 0.1667, 0.8333, 0.3895], ["Ga", 0.0, 0.0, 0.3895], ["Ga", 0.1667, 0.3333, 0.3895], ["Ga", 0.3333, 0.6667, 0.3895], ["Ga", 0.3333, 0.1667, 0.3895], ["Ga", 0.5, 0.5, 0.3895], ["Ga", 0.6667, 0.8333, 0.3895], ["Ga", 0.5, 0.0, 0.3895], ["Ga", 0.6667, 0.3333, 0.3895], ["Ga", 0.8333, 0.6667, 0.3895], ["Ga", 0.8333, 0.1667, 0.3895], ["N", 0.1667, 0.6667, 0.3754], ["N", 0.3333, 1.0, 0.3754], ["N", 0.1667, 0.1667, 0.3754], ["N", 0.3333, 0.5, 0.3754], ["N", 0.5, 0.8333, 0.3754], ["N", 0.5, 0.3333, 0.3754], ["N", 0.6667, 0.6667, 0.3754], ["N", 0.8333, 1.0, 0.3754], ["N", 0.6667, 0.1667, 0.3754], ["N", 0.8333, 0.5, 0.3754], ["N", 0.0, 0.8333, 0.3754], ["N", 1.0, 0.3333, 0.3754], ["H", 0.3333, 1.0, 0.3529], ["H", 0.1667, 0.1667, 0.3529], ["H", 0.3333, 0.5, 0.3529], ["H", 0.5, 0.8333, 0.3529], ["H", 0.6667, 0.6667, 0.3529], ["H", 0.6667, 0.1667, 0.3529], ["H", 0.8333, 0.5, 0.3529], ["H", 0.0, 0.8333, 0.3529], ["H", 1.0, 0.3333, 0.3529], ["Ga", 0.997, 0.5003, 0.0003], ["Ga", 0.1677, 0.8359, 0.0009], ["Ga", 0.9978, 0.0001, 0.0072], ["Ga", 0.1621, 0.3348, 0.9987], ["Ga", 0.335, 0.6682, 0.0003], ["Ga", 0.3338, 0.1629, 0.0004], ["Ga", 0.4966, 0.4979, 0.0001], ["Ga", 0.6639, 0.8306, 0.0005], ["Ga", 0.4978, 0.9964, 0.9977], ["Ga", 0.666, 0.3383, 0.9984], ["Ga", 0.8322, 0.6678, 0.9994], ["Ga", 0.8295, 0.1671, 0.0004], ["N", 0.1656, 0.6656, 0.014], ["N", 0.3345, 0.9988, 0.0147], ["N", 0.1663, 0.1688, 0.0132], ["N", 0.3297, 0.4986, 0.0139], ["N", 0.4989, 0.8324, 0.0149], ["N", 0.4985, 0.3326, 0.0144], ["N", 0.6645, 0.6638, 0.014], ["N", 0.8309, 0.0002, 0.0147], ["N", 0.6622, 0.1682, 0.0127], ["N", 0.8323, 0.501, 0.0142], ["N", 0.9991, 0.8341, 0.0148], ["N", 0.998, 0.3342, 0.0145], ["Ga", 0.1668, 0.666, 0.057], ["Ga", 0.3345, 0.9998, 0.0571], ["Ga", 0.1687, 0.1691, 0.0576], ["Ga", 0.3331, 0.5002, 0.0569], ["Ga", 0.4994, 0.8335, 0.0572], ["Ga", 0.5008, 0.3337, 0.057], ["Ga", 0.6663, 0.6659, 0.0569], ["Ga", 0.8313, 0.0001, 0.0581], ["Ga", 0.6651, 0.1669, 0.0562], ["Ga", 0.8329, 0.4994, 0.057], ["Ga", 0.9999, 0.8316, 0.0581], ["Ga", 0.0001, 0.3339, 0.0571], ["N", 0.0, 0.5, 0.0714], ["N", 0.1667, 0.8333, 0.0714], ["N", 0.0, 0.0, 0.0714], ["N", 0.1667, 0.3333, 0.0714], ["N", 0.3333, 0.6667, 0.0714], ["N", 0.3333, 0.1667, 0.0714], ["N", 0.5, 0.5, 0.0714], ["N", 0.6667, 0.8333, 0.0714], ["N", 0.5, 0.0, 0.0714], ["N", 0.6667, 0.3333, 0.0714], ["N", 0.8333, 0.6667, 0.0714], ["N", 0.8333, 0.1667, 0.0714], ["Ga", 0.0, 0.5, 0.1145], ["Ga", 0.1667, 0.8333, 0.1145], ["Ga", 0.0, 0.0, 0.1145], ["Ga", 0.1667, 0.3333, 0.1145], ["Ga", 0.3333, 0.6667, 0.1145], ["Ga", 0.3333, 0.1667, 0.1145], ["Ga", 0.5, 0.5, 0.1145], ["Ga", 0.6667, 0.8333, 0.1145], ["Ga", 0.5, 0.0, 0.1145], ["Ga", 0.6667, 0.3333, 0.1145], ["Ga", 0.8333, 0.6667, 0.1145], ["Ga", 0.8333, 0.1667, 0.1145], ["N", 0.1667, 0.6667, 0.1286], ["N", 0.3333, 1.0, 0.1286], ["N", 0.1667, 0.1667, 0.1286], ["N", 0.3333, 0.5, 0.1286], ["N", 0.5, 0.8333, 0.1286], ["N", 0.5, 0.3333, 0.1286], ["N", 0.6667, 0.6667, 0.1286], ["N", 0.8333, 1.0, 0.1286], ["N", 0.6667, 0.1667, 0.1286], ["N", 0.8333, 0.5, 0.1286], ["N", 0.0, 0.8333, 0.1286], ["N", 1.0, 0.3333, 0.1286], ["Ga", 0.1667, 0.6667, 0.1718], ["Ga", 0.3333, 1.0, 0.1718], ["Ga", 0.1667, 0.1667, 0.1718], ["Ga", 0.3333, 0.5, 0.1718], ["Ga", 0.5, 0.8333, 0.1718], ["Ga", 0.5, 0.3333, 0.1718], ["Ga", 0.6667, 0.6667, 0.1718], ["Ga", 0.8333, 1.0, 0.1718], ["Ga", 0.6667, 0.1667, 0.1718], ["Ga", 0.8333, 0.5, 0.1718], ["Ga", 0.0, 0.8333, 0.1718], ["Ga", 1.0, 0.3333, 0.1718], ["N", 0.0, 0.5, 0.1859], ["N", 0.1667, 0.8333, 0.1859], ["N", 0.0, 0.0, 0.1859], ["N", 0.1667, 0.3333, 0.1859], ["N", 0.3333, 0.6667, 0.1859], ["N", 0.3333, 0.1667, 0.1859], ["N", 0.5, 0.5, 0.1859], ["N", 0.6667, 0.8333, 0.1859], ["N", 0.5, 0.0, 0.1859], ["N", 0.6667, 0.3333, 0.1859], ["N", 0.8333, 0.6667, 0.1859], ["N", 0.8333, 0.1667, 0.1859], ["Ga", 0.0, 0.5, 0.229], ["Ga", 0.1667, 0.8333, 0.229], ["Ga", 0.0, 0.0, 0.229], ["Ga", 0.1667, 0.3333, 0.229], ["Ga", 0.3333, 0.6667, 0.229], ["Ga", 0.3333, 0.1667, 0.229], ["Ga", 0.5, 0.5, 0.229], ["Ga", 0.6667, 0.8333, 0.229], ["Ga", 0.5, 0.0, 0.229], ["Ga", 0.6667, 0.3333, 0.229], ["Ga", 0.8333, 0.6667, 0.229], ["Ga", 0.8333, 0.1667, 0.229], ["N", 0.1667, 0.6667, 0.2432], ["N", 0.3333, 1.0, 0.2432], ["N", 0.1667, 0.1667, 0.2432], ["N", 0.3333, 0.5, 0.2432], ["N", 0.5, 0.8333, 0.2432], ["N", 0.5, 0.3333, 0.2432], ["N", 0.6667, 0.6667, 0.2432], ["N", 0.8333, 1.0, 0.2432], ["N", 0.6667, 0.1667, 0.2432], ["N", 0.8333, 0.5, 0.2432], ["N", 0.0, 0.8333, 0.2432], ["N", 1.0, 0.3333, 0.2432], ["H", 0.3333, 1.0, 0.2656], ["H", 0.1667, 0.1667, 0.2656], ["H", 0.3333, 0.5, 0.2656], ["H", 0.5, 0.8333, 0.2656], ["H", 0.6667, 0.6667, 0.2656], ["H", 0.6667, 0.1667, 0.2656], ["H", 0.8333, 0.5, 0.2656], ["H", 0.0, 0.8333, 0.2656], ["H", 1.0, 0.3333, 0.2656], ["O", 0.8817, 0.1749, 0.8986], ["Hf", 0.1746, 0.6886, 0.9381], ["O", 0.6662, 0.5438, 0.7495], ["O", 0.5234, 0.7303, 0.7038], ["O", 0.5784, 0.0125, 0.7047], ["O", 0.4519, 0.7511, 0.7596], ["O", 0.575, 0.9536, 0.7979], ["O", 0.6663, 0.8308, 0.9611], ["O", 0.0401, 0.0964, 0.8545], ["O", 0.9488, 0.0521, 0.7006], ["O", 0.9944, 0.2059, 0.7478], ["O", 0.15, 0.4941, 0.9123], ["Hf", 0.7074, 0.2063, 0.884], ["Hf", 0.83, 0.5405, 0.931], ["O", 0.4975, 0.7704, 0.8511], ["O", 0.8995, 0.8215, 0.7683], ["O", 0.7201, 0.8683, 0.9013], ["O", 0.3538, 0.3496, 0.9106], ["Al", 0.4386, 0.1126, 0.809], ["Hf", 0.837, 0.8468, 0.6783], ["O", 0.822, 0.4337, 0.7639], ["Hf", 0.249, 0.9712, 0.7503], ["O", 0.7925, 0.7726, 0.7186], ["Hf", 0.5601, 0.9764, 0.749], ["O", 0.5014, 0.9651, 0.9587], ["O", 0.4832, 0.064, 0.8434], ["Hf", 0.8835, 0.6479, 0.7485], ["Hf", 0.9314, 0.9928, 0.7452], ["Al", 0.9152, 0.321, 0.7554], ["O", 0.468, 0.107, 0.7645], ["Hf", 0.2423, 0.66, 0.746], ["O", 0.2022, 0.5687, 0.7082], ["Hf", 0.1242, 0.7616, 0.8102], ["O", 0.3458, 0.1031, 0.7136], ["O", 0.3811, 0.6997, 0.6595], ["O", 0.632, 0.2969, 0.7143], ["O", 0.5752, 0.007, 0.8983], ["O", 0.8528, 0.6752, 0.9599], ["O", 0.6859, 0.5425, 0.8161], ["Hf", 0.595, 0.3275, 0.7562], ["O", 0.0131, 0.5523, 0.8346], ["O", 0.1527, 0.2838, 0.801], ["O", 0.5149, 0.476, 0.8583], ["O", 0.3859, 0.5088, 0.7349], ["Al", 0.5289, 0.8599, 0.6773], ["O", 0.4717, 0.6579, 0.91], ["O", 0.345, 0.8708, 0.7347], ["O", 0.0329, 0.9766, 0.6572], ["O", 0.3722, 0.5204, 0.8074], ["O", 0.5567, 0.2649, 0.8988], ["Hf", 0.8535, 0.0164, 0.8714], ["Hf", 0.4698, 0.4108, 0.8141], ["O", 0.6659, 0.3808, 0.9578], ["Hf", 0.4286, 0.8963, 0.867], ["O", 0.4197, 0.3384, 0.7701], ["O", 0.632, 0.7233, 0.7901], ["Hf", 0.1327, 0.6053, 0.8741], ["Hf", 0.9678, 0.3168, 0.9331], ["O", 0.1685, 0.8275, 0.9612], ["O", 0.8224, 0.6859, 0.6575], ["O", 0.0835, 0.9373, 0.721], ["Hf", 0.0034, 0.257, 0.6909], ["Hf", 0.2246, 0.321, 0.7557], ["O", 0.9127, 0.6041, 0.7091], ["Hf", 0.1393, 0.4541, 0.8129], ["Hf", 0.1226, 0.0922, 0.8157], ["O", 0.4599, 0.4659, 0.9601], ["Hf", 0.8186, 0.7621, 0.8097], ["Hf", 0.8101, 0.4439, 0.8136], ["O", 0.1102, 0.7413, 0.7599], ["Hf", 0.4708, 0.3044, 0.9366], ["Hf", 0.1779, 0.0909, 0.6909], ["O", 0.0323, 0.8783, 0.823], ["O", 0.3381, 0.1405, 0.6598], ["O", 0.193, 0.4866, 0.8543], ["O", 0.274, 0.9558, 0.7968], ["O", 0.7316, 0.3704, 0.8558], ["O", 0.6002, 0.2899, 0.8026], ["O", 0.9162, 0.6438, 0.7975], ["O", 0.3347, 0.6649, 0.9582], ["O", 0.0155, 0.6397, 0.9065], ["Hf", 0.7796, 0.0989, 0.8026], ["O", 0.4882, 0.982, 0.6561], ["O", 0.6832, 0.8679, 0.6584], ["Hf", 0.3199, 0.4821, 0.9314], ["O", 0.1665, 0.3652, 0.6615], ["O", 0.3014, 0.7726, 0.9018], ["O", 0.9945, 0.5061, 0.9581], ["O", 0.7027, 0.5637, 0.8994], ["O", 0.151, 0.0968, 0.7666], ["O", 0.7604, 0.103, 0.8478], ["Hf", 0.5522, 0.8553, 0.9331], ["Hf", 0.5067, 0.1394, 0.6847], ["O", 0.9652, 0.4784, 0.6579], ["O", 0.8967, 0.0111, 0.7995], ["O", 0.1478, 0.3455, 0.9578], ["O", 0.2027, 0.2681, 0.7102], ["O", 0.7677, 0.8121, 0.8496], ["O", 0.3402, 0.1999, 0.8228], ["O", 0.1159, 0.4543, 0.7637], ["O", 0.3448, 0.1542, 0.9607], ["O", 0.2288, 0.7886, 0.8498], ["O", 0.8457, 0.1807, 0.961], ["Al", 0.6158, 0.4127, 0.8756], ["O", 0.6549, 0.3044, 0.6591], ["Hf", 0.8271, 0.4292, 0.6883], ["Hf", 0.469, 0.7364, 0.8057], ["Hf", 0.6137, 0.6829, 0.8796], ["O", 0.8266, 0.3601, 0.9126], ["O", 0.4648, 0.4891, 0.6613], ["O", 0.2521, 0.6697, 0.7991], ["O", 0.907, 0.3393, 0.7148], ["Hf", 0.5981, 0.6924, 0.7421], ["O", 0.7168, 0.9221, 0.747], ["Hf", 0.3518, 0.5344, 0.6889], ["O", 0.9117, 0.3184, 0.8036], ["O", 0.8686, 0.1805, 0.6594], ["O", 0.7395, 0.1654, 0.7629]]}, "structure_after_r2scan": {"lattice_angstrom": [[9.567, 5.524, 0.0], [-9.567, 5.524, 0.0], [0.0, 0.0, 45.358]], "sites_fractional": [["Ga", 0.9963, 0.4961, 0.6191], ["Ga", 0.1671, 0.8329, 0.6114], ["Ga", 0.0076, 0.0007, 0.6176], ["Ga", 0.1677, 0.3404, 0.6209], ["Ga", 0.3408, 0.6707, 0.62], ["Ga", 0.3359, 0.1681, 0.6195], ["Ga", 0.4975, 0.4993, 0.6219], ["Ga", 0.6686, 0.8355, 0.6173], ["Ga", 0.5013, 0.9985, 0.6162], ["Ga", 0.6663, 0.3301, 0.6186], ["Ga", 0.8299, 0.6646, 0.6181], ["Ga", 0.8388, 0.1682, 0.6203], ["N", 0.1685, 0.6652, 0.6057], ["N", 0.3338, 0.0012, 0.6035], ["N", 0.171, 0.1724, 0.6058], ["N", 0.3333, 0.502, 0.6051], ["N", 0.5027, 0.8339, 0.6031], ["N", 0.5007, 0.334, 0.6054], ["N", 0.6626, 0.6652, 0.6046], ["N", 0.8398, 0.0015, 0.6048], ["N", 0.6707, 0.1655, 0.6044], ["N", 0.831, 0.4991, 0.6043], ["N", 0.9997, 0.8308, 0.603], ["N", 0.0019, 0.3342, 0.6043], ["Ga", 0.1671, 0.6641, 0.5613], ["Ga", 0.3348, 0.0021, 0.5603], ["Ga", 0.1678, 0.1688, 0.5622], ["Ga", 0.3335, 0.4997, 0.5624], ["Ga", 0.5003, 0.8327, 0.5608], ["Ga", 0.5004, 0.3345, 0.5622], ["Ga", 0.6648, 0.6656, 0.5618], ["Ga", 0.834, 0.0009, 0.5617], ["Ga", 0.6685, 0.1673, 0.5616], ["Ga", 0.8327, 0.4997, 0.5616], ["Ga", 0.9981, 0.8328, 0.5602], ["Ga", 0.0005, 0.3329, 0.5618], ["N", 0.0, 0.5, 0.5472], ["N", 0.1667, 0.8333, 0.5472], ["N", 0.0, 0.0, 0.5472], ["N", 0.1667, 0.3333, 0.5472], ["N", 0.3333, 0.6667, 0.5472], ["N", 0.3333, 0.1667, 0.5472], ["N", 0.5, 0.5, 0.5472], ["N", 0.6667, 0.8333, 0.5472], ["N", 0.5, 0.0, 0.5472], ["N", 0.6667, 0.3333, 0.5472], ["N", 0.8333, 0.6667, 0.5472], ["N", 0.8333, 0.1667, 0.5472], ["Ga", 0.0, 0.5, 0.5041], ["Ga", 0.1667, 0.8333, 0.5041], ["Ga", 0.0, 0.0, 0.5041], ["Ga", 0.1667, 0.3333, 0.5041], ["Ga", 0.3333, 0.6667, 0.5041], ["Ga", 0.3333, 0.1667, 0.5041], ["Ga", 0.5, 0.5, 0.5041], ["Ga", 0.6667, 0.8333, 0.5041], ["Ga", 0.5, 0.0, 0.5041], ["Ga", 0.6667, 0.3333, 0.5041], ["Ga", 0.8333, 0.6667, 0.5041], ["Ga", 0.8333, 0.1667, 0.5041], ["N", 0.1667, 0.6667, 0.49], ["N", 0.3333, 1.0, 0.49], ["N", 0.1667, 0.1667, 0.49], ["N", 0.3333, 0.5, 0.49], ["N", 0.5, 0.8333, 0.49], ["N", 0.5, 0.3333, 0.49], ["N", 0.6667, 0.6667, 0.49], ["N", 0.8333, 1.0, 0.49], ["N", 0.6667, 0.1667, 0.49], ["N", 0.8333, 0.5, 0.49], ["N", 0.0, 0.8333, 0.49], ["N", 1.0, 0.3333, 0.49], ["Ga", 0.1667, 0.6667, 0.4468], ["Ga", 0.3333, 1.0, 0.4468], ["Ga", 0.1667, 0.1667, 0.4468], ["Ga", 0.3333, 0.5, 0.4468], ["Ga", 0.5, 0.8333, 0.4468], ["Ga", 0.5, 0.3333, 0.4468], ["Ga", 0.6667, 0.6667, 0.4468], ["Ga", 0.8333, 1.0, 0.4468], ["Ga", 0.6667, 0.1667, 0.4468], ["Ga", 0.8333, 0.5, 0.4468], ["Ga", 0.0, 0.8333, 0.4468], ["Ga", 1.0, 0.3333, 0.4468], ["N", 0.0, 0.5, 0.4327], ["N", 0.1667, 0.8333, 0.4327], ["N", 0.0, 0.0, 0.4327], ["N", 0.1667, 0.3333, 0.4327], ["N", 0.3333, 0.6667, 0.4327], ["N", 0.3333, 0.1667, 0.4327], ["N", 0.5, 0.5, 0.4327], ["N", 0.6667, 0.8333, 0.4327], ["N", 0.5, 0.0, 0.4327], ["N", 0.6667, 0.3333, 0.4327], ["N", 0.8333, 0.6667, 0.4327], ["N", 0.8333, 0.1667, 0.4327], ["Ga", 0.0, 0.5, 0.3895], ["Ga", 0.1667, 0.8333, 0.3895], ["Ga", 0.0, 0.0, 0.3895], ["Ga", 0.1667, 0.3333, 0.3895], ["Ga", 0.3333, 0.6667, 0.3895], ["Ga", 0.3333, 0.1667, 0.3895], ["Ga", 0.5, 0.5, 0.3895], ["Ga", 0.6667, 0.8333, 0.3895], ["Ga", 0.5, 0.0, 0.3895], ["Ga", 0.6667, 0.3333, 0.3895], ["Ga", 0.8333, 0.6667, 0.3895], ["Ga", 0.8333, 0.1667, 0.3895], ["N", 0.1667, 0.6667, 0.3754], ["N", 0.3333, 1.0, 0.3754], ["N", 0.1667, 0.1667, 0.3754], ["N", 0.3333, 0.5, 0.3754], ["N", 0.5, 0.8333, 0.3754], ["N", 0.5, 0.3333, 0.3754], ["N", 0.6667, 0.6667, 0.3754], ["N", 0.8333, 1.0, 0.3754], ["N", 0.6667, 0.1667, 0.3754], ["N", 0.8333, 0.5, 0.3754], ["N", 0.0, 0.8333, 0.3754], ["N", 1.0, 0.3333, 0.3754], ["H", 0.3333, 1.0, 0.3529], ["H", 0.1667, 0.1667, 0.3529], ["H", 0.3333, 0.5, 0.3529], ["H", 0.5, 0.8333, 0.3529], ["H", 0.6667, 0.6667, 0.3529], ["H", 0.6667, 0.1667, 0.3529], ["H", 0.8333, 0.5, 0.3529], ["H", 0.0, 0.8333, 0.3529], ["H", 1.0, 0.3333, 0.3529], ["Ga", 0.9975, 0.5002, 0.0001], ["Ga", 0.1681, 0.836, 0.0007], ["Ga", 0.9982, 0.0002, 0.0068], ["Ga", 0.1626, 0.335, 0.9988], ["Ga", 0.3354, 0.6683, 0.0001], ["Ga", 0.3342, 0.1628, 0.0003], ["Ga", 0.4969, 0.4976, 0.9999], ["Ga", 0.664, 0.8305, 0.0003], ["Ga", 0.4984, 0.9963, 0.9975], ["Ga", 0.6663, 0.3383, 0.9983], ["Ga", 0.8326, 0.6677, 0.9992], ["Ga", 0.8303, 0.1675, 0.0004], ["N", 0.1662, 0.6657, 0.0139], ["N", 0.335, 0.9986, 0.0146], ["N", 0.1668, 0.1689, 0.0132], ["N", 0.3305, 0.4989, 0.0138], ["N", 0.4994, 0.8324, 0.0148], ["N", 0.499, 0.3327, 0.0143], ["N", 0.665, 0.6637, 0.0138], ["N", 0.831, 0.9999, 0.0146], ["N", 0.6627, 0.1683, 0.0127], ["N", 0.8327, 0.501, 0.0141], ["N", 0.9995, 0.8341, 0.0146], ["N", 0.9987, 0.3346, 0.0145], ["Ga", 0.1668, 0.666, 0.0569], ["Ga", 0.3346, 0.9998, 0.057], ["Ga", 0.1687, 0.1691, 0.0575], ["Ga", 0.3332, 0.5003, 0.0568], ["Ga", 0.4994, 0.8335, 0.0571], ["Ga", 0.5008, 0.3338, 0.0569], ["Ga", 0.6662, 0.6658, 0.0568], ["Ga", 0.8312, 1.0, 0.0579], ["Ga", 0.6649, 0.1669, 0.0561], ["Ga", 0.8329, 0.4995, 0.0569], ["Ga", 0.9999, 0.8316, 0.0579], ["Ga", 0.0002, 0.3341, 0.0571], ["N", 0.0, 0.5, 0.0714], ["N", 0.1667, 0.8333, 0.0714], ["N", 0.0, 0.0, 0.0714], ["N", 0.1667, 0.3333, 0.0714], ["N", 0.3333, 0.6667, 0.0714], ["N", 0.3333, 0.1667, 0.0714], ["N", 0.5, 0.5, 0.0714], ["N", 0.6667, 0.8333, 0.0714], ["N", 0.5, 0.0, 0.0714], ["N", 0.6667, 0.3333, 0.0714], ["N", 0.8333, 0.6667, 0.0714], ["N", 0.8333, 0.1667, 0.0714], ["Ga", 0.0, 0.5, 0.1145], ["Ga", 0.1667, 0.8333, 0.1145], ["Ga", 0.0, 0.0, 0.1145], ["Ga", 0.1667, 0.3333, 0.1145], ["Ga", 0.3333, 0.6667, 0.1145], ["Ga", 0.3333, 0.1667, 0.1145], ["Ga", 0.5, 0.5, 0.1145], ["Ga", 0.6667, 0.8333, 0.1145], ["Ga", 0.5, 0.0, 0.1145], ["Ga", 0.6667, 0.3333, 0.1145], ["Ga", 0.8333, 0.6667, 0.1145], ["Ga", 0.8333, 0.1667, 0.1145], ["N", 0.1667, 0.6667, 0.1286], ["N", 0.3333, 1.0, 0.1286], ["N", 0.1667, 0.1667, 0.1286], ["N", 0.3333, 0.5, 0.1286], ["N", 0.5, 0.8333, 0.1286], ["N", 0.5, 0.3333, 0.1286], ["N", 0.6667, 0.6667, 0.1286], ["N", 0.8333, 1.0, 0.1286], ["N", 0.6667, 0.1667, 0.1286], ["N", 0.8333, 0.5, 0.1286], ["N", 0.0, 0.8333, 0.1286], ["N", 1.0, 0.3333, 0.1286], ["Ga", 0.1667, 0.6667, 0.1718], ["Ga", 0.3333, 1.0, 0.1718], ["Ga", 0.1667, 0.1667, 0.1718], ["Ga", 0.3333, 0.5, 0.1718], ["Ga", 0.5, 0.8333, 0.1718], ["Ga", 0.5, 0.3333, 0.1718], ["Ga", 0.6667, 0.6667, 0.1718], ["Ga", 0.8333, 1.0, 0.1718], ["Ga", 0.6667, 0.1667, 0.1718], ["Ga", 0.8333, 0.5, 0.1718], ["Ga", 0.0, 0.8333, 0.1718], ["Ga", 1.0, 0.3333, 0.1718], ["N", 0.0, 0.5, 0.1859], ["N", 0.1667, 0.8333, 0.1859], ["N", 0.0, 0.0, 0.1859], ["N", 0.1667, 0.3333, 0.1859], ["N", 0.3333, 0.6667, 0.1859], ["N", 0.3333, 0.1667, 0.1859], ["N", 0.5, 0.5, 0.1859], ["N", 0.6667, 0.8333, 0.1859], ["N", 0.5, 0.0, 0.1859], ["N", 0.6667, 0.3333, 0.1859], ["N", 0.8333, 0.6667, 0.1859], ["N", 0.8333, 0.1667, 0.1859], ["Ga", 0.0, 0.5, 0.229], ["Ga", 0.1667, 0.8333, 0.229], ["Ga", 0.0, 0.0, 0.229], ["Ga", 0.1667, 0.3333, 0.229], ["Ga", 0.3333, 0.6667, 0.229], ["Ga", 0.3333, 0.1667, 0.229], ["Ga", 0.5, 0.5, 0.229], ["Ga", 0.6667, 0.8333, 0.229], ["Ga", 0.5, 0.0, 0.229], ["Ga", 0.6667, 0.3333, 0.229], ["Ga", 0.8333, 0.6667, 0.229], ["Ga", 0.8333, 0.1667, 0.229], ["N", 0.1667, 0.6667, 0.2432], ["N", 0.3333, 1.0, 0.2432], ["N", 0.1667, 0.1667, 0.2432], ["N", 0.3333, 0.5, 0.2432], ["N", 0.5, 0.8333, 0.2432], ["N", 0.5, 0.3333, 0.2432], ["N", 0.6667, 0.6667, 0.2432], ["N", 0.8333, 1.0, 0.2432], ["N", 0.6667, 0.1667, 0.2432], ["N", 0.8333, 0.5, 0.2432], ["N", 0.0, 0.8333, 0.2432], ["N", 1.0, 0.3333, 0.2432], ["H", 0.3333, 1.0, 0.2656], ["H", 0.1667, 0.1667, 0.2656], ["H", 0.3333, 0.5, 0.2656], ["H", 0.5, 0.8333, 0.2656], ["H", 0.6667, 0.6667, 0.2656], ["H", 0.6667, 0.1667, 0.2656], ["H", 0.8333, 0.5, 0.2656], ["H", 0.0, 0.8333, 0.2656], ["H", 1.0, 0.3333, 0.2656], ["O", 0.8822, 0.1735, 0.8989], ["Hf", 0.1743, 0.6879, 0.9379], ["O", 0.6655, 0.5391, 0.7505], ["O", 0.5246, 0.7289, 0.7037], ["O", 0.5756, 0.0075, 0.7048], ["O", 0.4504, 0.7454, 0.7594], ["O", 0.5762, 0.9483, 0.7977], ["O", 0.6622, 0.8268, 0.9609], ["O", 0.0394, 0.0932, 0.8544], ["O", 0.9454, 0.048, 0.7009], ["O", 0.9929, 0.2038, 0.7481], ["O", 0.1495, 0.4922, 0.9123], ["Hf", 0.708, 0.205, 0.8843], ["Hf", 0.8294, 0.5396, 0.9306], ["O", 0.4958, 0.7679, 0.8507], ["O", 0.896, 0.8173, 0.7683], ["O", 0.7169, 0.8663, 0.9011], ["O", 0.3508, 0.3455, 0.9107], ["Al", 0.4363, 0.1115, 0.8084], ["Hf", 0.8346, 0.8447, 0.6788], ["O", 0.8227, 0.4309, 0.7639], ["Hf", 0.2462, 0.9678, 0.7503], ["O", 0.791, 0.7651, 0.7186], ["Hf", 0.5598, 0.9723, 0.7492], ["O", 0.5014, 0.9644, 0.9585], ["O", 0.4805, 0.0585, 0.8421], ["Hf", 0.8828, 0.6457, 0.7481], ["Hf", 0.9301, 0.9908, 0.7459], ["Al", 0.914, 0.3184, 0.7558], ["O", 0.4661, 0.1032, 0.7652], ["Hf", 0.2409, 0.6578, 0.7462], ["O", 0.2037, 0.5655, 0.7085], ["Hf", 0.1221, 0.7597, 0.8103], ["O", 0.3441, 0.0976, 0.7136], ["O", 0.381, 0.6979, 0.6596], ["O", 0.631, 0.2907, 0.7144], ["O", 0.5733, 0.0063, 0.898], ["O", 0.8524, 0.6738, 0.9597], ["O", 0.6875, 0.5415, 0.8172], ["Hf", 0.5954, 0.3241, 0.7561], ["O", 0.0116, 0.5497, 0.8349], ["O", 0.1506, 0.2799, 0.8013], ["O", 0.5127, 0.473, 0.8582], ["O", 0.3893, 0.5044, 0.7342], ["Al", 0.5283, 0.8581, 0.6775], ["O", 0.471, 0.6552, 0.9098], ["O", 0.3445, 0.8681, 0.7355], ["O", 0.032, 0.9759, 0.6574], ["O", 0.3688, 0.5159, 0.8064], ["O", 0.5568, 0.2641, 0.8988], ["Hf", 0.8541, 0.0154, 0.8715], ["Hf", 0.4707, 0.4095, 0.8139], ["O", 0.6655, 0.3794, 0.9577], ["Hf", 0.4276, 0.895, 0.8665], ["O", 0.418, 0.3331, 0.7699], ["O", 0.629, 0.7169, 0.7901], ["Hf", 0.132, 0.6036, 0.8739], ["Hf", 0.9682, 0.3157, 0.933], ["O", 0.1684, 0.8264, 0.9611], ["O", 0.8229, 0.6876, 0.6573], ["O", 0.0815, 0.9336, 0.7211], ["Hf", 0.0031, 0.2535, 0.6917], ["Hf", 0.2256, 0.3183, 0.756], ["O", 0.9082, 0.598, 0.7088], ["Hf", 0.1396, 0.4517, 0.8128], ["Hf", 0.1226, 0.089, 0.8156], ["O", 0.4602, 0.4651, 0.9599], ["Hf", 0.8173, 0.7585, 0.8098], ["Hf", 0.8102, 0.4421, 0.8136], ["O", 0.1076, 0.7386, 0.7599], ["Hf", 0.4699, 0.3026, 0.9365], ["Hf", 0.1774, 0.0879, 0.6911], ["O", 0.0288, 0.8742, 0.8231], ["O", 0.337, 0.1377, 0.6598], ["O", 0.195, 0.4872, 0.8541], ["O", 0.2685, 0.9555, 0.7969], ["O", 0.7299, 0.3665, 0.8558], ["O", 0.5985, 0.2901, 0.8026], ["O", 0.9154, 0.6406, 0.7974], ["O", 0.3339, 0.6637, 0.9581], ["O", 0.0148, 0.6381, 0.9065], ["Hf", 0.7793, 0.097, 0.8027], ["O", 0.4865, 0.9792, 0.6562], ["O", 0.6827, 0.8674, 0.6584], ["Hf", 0.3198, 0.4802, 0.9312], ["O", 0.1664, 0.3597, 0.6619], ["O", 0.3018, 0.7715, 0.9017], ["O", 0.9948, 0.5053, 0.9582], ["O", 0.7014, 0.5614, 0.8992], ["O", 0.1491, 0.0938, 0.7666], ["O", 0.7605, 0.1012, 0.8479], ["Hf", 0.5504, 0.8532, 0.9327], ["Hf", 0.5048, 0.1362, 0.6848], ["O", 0.965, 0.4783, 0.6581], ["O", 0.8964, 0.0105, 0.7986], ["O", 0.1485, 0.3455, 0.958], ["O", 0.2004, 0.2623, 0.7108], ["O", 0.7666, 0.8124, 0.8494], ["O", 0.3401, 0.1994, 0.8226], ["O", 0.116, 0.4524, 0.7639], ["O", 0.3445, 0.1529, 0.9607], ["O", 0.2279, 0.7862, 0.8497], ["O", 0.8473, 0.1806, 0.9611], ["Al", 0.6148, 0.4107, 0.8753], ["O", 0.6529, 0.3014, 0.6591], ["Hf", 0.8256, 0.4236, 0.6882], ["Hf", 0.467, 0.7327, 0.8053], ["Hf", 0.612, 0.6819, 0.8791], ["O", 0.827, 0.3591, 0.9128], ["O", 0.4668, 0.4887, 0.6612], ["O", 0.2515, 0.6689, 0.7989], ["O", 0.9074, 0.3372, 0.7151], ["Hf", 0.5977, 0.6874, 0.7422], ["O", 0.7155, 0.9176, 0.747], ["Hf", 0.3535, 0.5331, 0.6888], ["O", 0.9115, 0.3163, 0.8035], ["O", 0.8677, 0.1825, 0.6601], ["O", 0.7373, 0.1629, 0.7631]]}, "definitions": "The barrier for holes is the channel's valence edge less the insulator's, and that for electrons is the insulator's conduction edge less the channel's. By our own rule, the glass's valence edge passes over one filled level for every 20 anions, which in oxides usually puts it 0.2 to 0.7 eV under the highest, and with nitrogen can put it further. Its conduction edge passes over up to as many empty levels that are spread over fewer than ten atoms.", "run_times": ["r²SCAN and HSE06 on the channel's crystal (4 atoms): 11 s on 16 vCPUs (Intel Xeon).", "melt, quench and vibrations of the glass with PET-MAD, 6 runs (103 atoms): 2,058 to 2,235 s each on 4 vCPUs (AMD EPYC).", "r²SCAN relaxation of the glass in the DFT code, 6 runs (103 atoms): 117 to 565 s each on 16 vCPUs (AMD EPYC, Intel Xeon).", "levels of the glass in the DFT code, once with HSE06 and twice with dielectric-dependent PBE0, 6 runs (103 atoms): 446 to 1,844 s each on 16 vCPUs (AMD EPYC, Intel Xeon).", "melt and quench of the insulator on the channel with PET-MAD, 10 runs (286 atoms): 1,303 to 2,314 s each on 16 vCPUs (AMD EPYC).", "r²SCAN relaxation of the stack in the DFT code, 10 runs (376 atoms): 416 to 977 s each on 16 vCPUs (AMD EPYC)."]}